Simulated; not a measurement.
{"film": "amorphous In–Ga–Zn oxide (In:Ga:Zn = 2:2:1)", "defect": "none", "method": "Plane-wave PAW DFT in VASP 6.6.1, with the potentials In_d, Ga_d_GW, Zn, O and H, at 450 eV, in a periodic amorphous cell of about 72 metal atoms, made self-consistent at the one k-point (¼, ¼, ¼). Each run begins with a rough one in PBEsol, which in a charged cell gives a BRMIX warning, as it starts from neutral atoms. Every run is a single point at a structure that r²SCAN relaxed in our DFT code, in a cell that a learned potential had quenched. The O K edge is the absorption of X-rays by one O's 1s electron, in the dipole approximation, as the mean of three polarisations. The cell is made self-consistent, without spin, with a whole 1s electron or half of one taken from that O and from the cell, in the meta-GGA r²SCAN or LAK. With that density held, the empty levels are found at four special k-points. A line's energy is its level, plus the cost in total energy of the whole hole in the same functional, plus one constant for each method, which puts crystalline ZnO's highest peak at 537.6 eV, the median of seven published spectra, which span 1.1 eV. Lines are Gaussians, 1 eV wide at half height, and there are no vibrations or excitations of a second electron. Everything is for 528 to 548 eV. The edge is where the cross-section first reaches 0.25 Mb, the mean energy is weighted by it, and a peak is a maximum that stands out by 3% of the highest. An initial-state shift is the depth of r²SCAN's 1s level with no hole, less the mean in the perfect cell. The O were drawn at random. In, Ga and Zn count as bonded to O within 2.65, 2.35 and 2.5 Å, and to H within 2.45, 2.2 and 2.25, and H to O within 1.3.", "film's_making": "The film is modelled by 8 cubic, periodic and stoichiometric cells of 168 atoms, with no surface and no hydrogen of their own. A learned potential cooled each from a melt, at 10 K/ps from 1,900 to 700 K, at no pressure. r²SCAN relaxed the cells to zero pressure, though a cube keeps a shear stress of about 1 GPa, and aged them: it put a vacancy (neutral, and +2) or a proton at each O, or a hydride beside each metal atom, relaxed, undid that and relaxed again, and kept any form that was over 0.04 eV lower with no O–O or metal–metal bond. A wider search can still find lower ones. A sputtered or ALD film isn't made so, and its structure may differ.", "known_errors": "At three sites in r²SCAN with a whole hole, a 3×3×3 mesh in place of the four k-points changed the cross-section by 1% on average, and moved the edge and peaks by at most 0.1 eV, though a faint peak can come or go. No larger cell was tried, and no second code has repeated a spectrum.", "lab_check": "Six measured peaks of crystalline β-Ga₂O₃, In₂O₃ and Mg(OH)₂ were compared with our nearest ones. On the scale that we had fixed beforehand, from the highest peaks of ZnO and MgO, r²SCAN's with a whole hole were 1.0 eV off on average, or 30% of the peaks' spacing, which misses our bar of 15%. That matched different peaks of MgO, so after seeing the spectra we set the scale here on ZnO alone. On it the miss is 0.5 eV (15%) with a whole hole in either functional, which is no fresh test. Half a hole does as well on the oxides, but gives no separate first peak in the hydroxide. The heights weren't checked, and we found no measured spectrum of a film like these or of a defect.", "series": "O K edges: perfect cells of amorphous In–Ga–Zn oxide (In:Ga:Zn = 2:2:1)", "cell": {"name": "cell 5", "atoms": "In28 Ga28 Zn14 O98", "side_Å": 12.82, "film's_density_g/cm³": 5.88}, "atoms": [{"O": "atom 85", "neighbours_(and_how_many_O_each_metal_has)": "Ga at 1.85 Å (4 O), Ga at 1.91 Å (5 O), In at 2.27 Å (6 O)", "initial-state_shift_in_r²SCAN_eV": 0.28, "cross-section_in_Mb_at_every_0.5_eV_from_528_eV": {"r²SCAN, whole hole": "0.00 0.00 0.00 0.00 0.00 0.00 0.01 0.04 0.12 0.24 0.44 0.75 1.19 1.41 1.14 0.84 0.83 0.88 0.84 0.85 0.85 0.79 0.67 0.52 0.50 0.54 0.49 0.40 0.34 0.31 0.32 0.36 0.35 0.31 0.29 0.29 0.30 0.31 0.34 0.36 0.36"}, "peaks_in_eV_(and_Mb)": {"r²SCAN, whole hole": "534.4 (1.41), 536.4 (0.88), 540.5 (0.54), 543.6 (0.37)", "r²SCAN, half a hole": "534.7 (1.23), 538.1 (1.19), 540.4 (0.72), 543.2 (0.45)", "LAK, whole hole": "534.5 (1.37), 536.3 (0.86), 540.5 (0.53), 543.7 (0.36)"}, "edge_eV": {"r²SCAN, whole hole": 532.53, "r²SCAN, half a hole": 532.59, "LAK, whole hole": 532.52}, "mean_energy_eV": {"r²SCAN, whole hole": 538.42, "r²SCAN, half a hole": 538.79, "LAK, whole hole": 538.41}}, {"O": "atom 152", "neighbours_(and_how_many_O_each_metal_has)": "Ga at 1.89 Å (5 O), Zn at 2.01 Å (5 O), In at 2.07 Å (6 O), In at 2.15 Å (6 O)", "initial-state_shift_in_r²SCAN_eV": 0.29, "cross-section_in_Mb_at_every_0.5_eV_from_528_eV": {"r²SCAN, whole hole": "0.00 0.00 0.00 0.00 0.00 0.00 0.02 0.07 0.15 0.28 0.45 0.74 1.15 1.26 1.07 0.86 0.68 0.58 0.51 0.50 0.51 0.55 0.63 0.66 0.60 0.57 0.59 0.64 0.68 0.69 0.67 0.58 0.46 0.39 0.35 0.33 0.32 0.33 0.34 0.35 0.38"}, "peaks_in_eV_(and_Mb)": {"r²SCAN, whole hole": "534.3 (1.27), 539.3 (0.66), 542.4 (0.70)", "r²SCAN, half a hole": "534.8 (1.16), 539.1 (0.75), 542.7 (0.88)", "LAK, whole hole": "534.3 (1.23), 539.3 (0.62), 542.5 (0.67)"}, "edge_eV": {"r²SCAN, whole hole": 532.4, "r²SCAN, half a hole": 532.28, "LAK, whole hole": 532.4}, "mean_energy_eV": {"r²SCAN, whole hole": 539.01, "r²SCAN, half a hole": 539.26, "LAK, whole hole": 539.0}}, {"O": "atom 83", "neighbours_(and_how_many_O_each_metal_has)": "Ga at 1.79 Å (4 O), In at 2.16 Å (5 O), In at 2.21 Å (5 O)", "initial-state_shift_in_r²SCAN_eV": -0.03, "cross-section_in_Mb_at_every_0.5_eV_from_528_eV": {"r²SCAN, whole hole": "0.00 0.00 0.00 0.00 0.00 0.03 0.07 0.18 0.36 0.56 0.75 0.80 0.62 0.54 0.77 1.03 1.13 1.06 0.88 0.69 0.59 0.60 0.66 0.60 0.50 0.49 0.46 0.42 0.38 0.32 0.30 0.30 0.31 0.31 0.30 0.32 0.33 0.31 0.33 0.36 0.40"}, "peaks_in_eV_(and_Mb)": {"r²SCAN, whole hole": "533.3 (0.82), 536.0 (1.13), 539.1 (0.66)", "r²SCAN, half a hole": "536.5 (1.25), 538.8 (0.92)", "LAK, whole hole": "533.2 (0.78), 535.8 (1.11), 539.1 (0.65)"}, "edge_eV": {"r²SCAN, whole hole": 531.71, "r²SCAN, half a hole": 531.43, "LAK, whole hole": 531.64}, "mean_energy_eV": {"r²SCAN, whole hole": 538.36, "r²SCAN, half a hole": 538.61, "LAK, whole hole": 538.35}}, {"O": "atom 120", "neighbours_(and_how_many_O_each_metal_has)": "Zn at 1.99 Å (4 O), In at 2.12 Å (5 O), In at 2.21 Å (5 O), In at 2.25 Å (6 O)", "initial-state_shift_in_r²SCAN_eV": 0.14, "cross-section_in_Mb_at_every_0.5_eV_from_528_eV": {"r²SCAN, whole hole": "0.00 0.00 0.00 0.00 0.00 0.01 0.05 0.13 0.27 0.52 0.79 0.97 0.96 0.90 0.75 0.71 0.86 1.11 1.20 0.96 0.73 0.57 0.47 0.46 0.50 0.48 0.40 0.36 0.35 0.36 0.37 0.34 0.29 0.26 0.27 0.28 0.27 0.27 0.27 0.28 0.30"}, "peaks_in_eV_(and_Mb)": {"r²SCAN, whole hole": "533.7 (0.98), 536.8 (1.22), 540.1 (0.51)", "r²SCAN, half a hole": "534.3 (0.99), 536.9 (1.42), 539.8 (0.71)", "LAK, whole hole": "533.5 (0.98), 536.7 (1.18), 540.1 (0.49)"}, "edge_eV": {"r²SCAN, whole hole": 531.94, "r²SCAN, half a hole": 531.78, "LAK, whole hole": 531.91}, "mean_energy_eV": {"r²SCAN, whole hole": 538.06, "r²SCAN, half a hole": 538.3, "LAK, whole hole": 538.03}}, {"O": "atom 167", "neighbours_(and_how_many_O_each_metal_has)": "Ga at 1.96 Å (4 O), Zn at 2.01 Å (4 O), Zn at 2.09 Å (4 O), In at 2.14 Å (5 O)", "initial-state_shift_in_r²SCAN_eV": 0.83, "cross-section_in_Mb_at_every_0.5_eV_from_528_eV": {"r²SCAN, whole hole": "0.00 0.00 0.00 0.00 0.00 0.00 0.01 0.04 0.11 0.25 0.48 0.82 1.27 1.50 1.43 1.19 0.80 0.61 0.69 0.85 0.83 0.68 0.58 0.53 0.47 0.41 0.35 0.33 0.32 0.29 0.30 0.34 0.36 0.34 0.32 0.32 0.32 0.29 0.26 0.30 0.35"}, "peaks_in_eV_(and_Mb)": {"r²SCAN, whole hole": "534.6 (1.51), 537.7 (0.87), 543.9 (0.36)", "r²SCAN, half a hole": "535.0 (1.65), 537.6 (1.10), 543.6 (0.42)", "LAK, whole hole": "534.5 (1.48), 537.6 (0.82), 543.8 (0.34)"}, "edge_eV": {"r²SCAN, whole hole": 532.51, "r²SCAN, half a hole": 532.47, "LAK, whole hole": 532.44}, "mean_energy_eV": {"r²SCAN, whole hole": 538.19, "r²SCAN, half a hole": 538.45, "LAK, whole hole": 538.11}}, {"O": "atom 104", "neighbours_(and_how_many_O_each_metal_has)": "Ga at 1.86 Å (4 O), Zn at 1.95 Å (4 O), Zn at 1.97 Å (4 O)", "initial-state_shift_in_r²SCAN_eV": -0.18, "cross-section_in_Mb_at_every_0.5_eV_from_528_eV": {"r²SCAN, whole hole": "0.00 0.00 0.00 0.00 0.00 0.00 0.02 0.06 0.15 0.31 0.50 0.74 0.88 0.95 0.99 1.02 0.95 0.80 0.79 0.83 0.85 0.87 0.89 0.78 0.63 0.57 0.54 0.47 0.38 0.29 0.25 0.24 0.27 0.30 0.30 0.29 0.29 0.30 0.31 0.30 0.34"}, "peaks_in_eV_(and_Mb)": {"r²SCAN, whole hole": "535.5 (1.02), 538.9 (0.90)", "r²SCAN, half a hole": "535.6 (1.01), 538.9 (1.20)", "LAK, whole hole": "535.5 (0.97), 538.9 (0.85)"}, "edge_eV": {"r²SCAN, whole hole": 532.32, "r²SCAN, half a hole": 532.24, "LAK, whole hole": 532.25}, "mean_energy_eV": {"r²SCAN, whole hole": 538.45, "r²SCAN, half a hole": 538.81, "LAK, whole hole": 538.4}}, {"O": "atom 112", "neighbours_(and_how_many_O_each_metal_has)": "Zn at 2.06 Å (4 O), In at 2.13 Å (5 O), In at 2.13 Å (5 O), In at 2.19 Å (6 O)", "initial-state_shift_in_r²SCAN_eV": 0.46, "cross-section_in_Mb_at_every_0.5_eV_from_528_eV": {"r²SCAN, whole hole": "0.00 0.00 0.00 0.00 0.00 0.00 0.03 0.12 0.37 0.73 1.08 1.14 0.89 0.68 0.60 0.68 0.81 0.84 0.73 0.64 0.64 0.61 0.57 0.58 0.58 0.55 0.51 0.48 0.46 0.42 0.36 0.31 0.30 0.30 0.30 0.30 0.28 0.26 0.28 0.35 0.41"}, "peaks_in_eV_(and_Mb)": {"r²SCAN, whole hole": "533.3 (1.17), 536.3 (0.85)", "r²SCAN, half a hole": "533.3 (1.26), 536.1 (0.99)", "LAK, whole hole": "533.2 (1.13), 536.3 (0.82)"}, "edge_eV": {"r²SCAN, whole hole": 531.8, "r²SCAN, half a hole": 531.71, "LAK, whole hole": 531.72}, "mean_energy_eV": {"r²SCAN, whole hole": 538.24, "r²SCAN, half a hole": 538.41, "LAK, whole hole": 538.2}}, {"O": "atom 74", "neighbours_(and_how_many_O_each_metal_has)": "Ga at 1.86 Å (4 O), In at 2.10 Å (5 O), In at 2.13 Å (6 O)", "initial-state_shift_in_r²SCAN_eV": -0.15, "cross-section_in_Mb_at_every_0.5_eV_from_528_eV": {"r²SCAN, whole hole": "0.00 0.00 0.00 0.00 0.00 0.02 0.07 0.17 0.36 0.53 0.69 0.82 0.81 0.82 0.82 0.72 0.63 0.62 0.68 0.77 0.84 0.80 0.75 0.68 0.57 0.47 0.45 0.44 0.40 0.36 0.35 0.36 0.40 0.46 0.49 0.47 0.41 0.39 0.36 0.33 0.31"}, "peaks_in_eV_(and_Mb)": {"r²SCAN, whole hole": "534.7 (0.83), 538.0 (0.84), 545.0 (0.49)", "r²SCAN, half a hole": "534.7 (0.87), 537.9 (0.96), 544.8 (0.54)", "LAK, whole hole": "533.5 (0.81), 534.8 (0.83), 538.0 (0.81), 544.8 (0.49)"}, "edge_eV": {"r²SCAN, whole hole": 531.73, "r²SCAN, half a hole": 531.48, "LAK, whole hole": 531.68}, "mean_energy_eV": {"r²SCAN, whole hole": 538.74, "r²SCAN, half a hole": 538.96, "LAK, whole hole": 538.7}}], "mean_spectrum_of_those_atoms": {"cross-section_in_Mb_at_every_0.5_eV_from_528_eV": {"r²SCAN, whole hole": "0.00 0.00 0.00 0.00 0.00 0.01 0.04 0.10 0.24 0.43 0.65 0.85 0.97 1.01 0.95 0.88 0.84 0.81 0.79 0.76 0.73 0.68 0.65 0.60 0.54 0.51 0.47 0.44 0.41 0.38 0.36 0.36 0.34 0.33 0.33 0.33 0.31 0.31 0.31 0.33 0.36", "r²SCAN, half a hole": "0.00 0.00 0.00 0.00 0.01 0.03 0.07 0.15 0.26 0.41 0.59 0.74 0.88 0.98 1.00 0.97 0.94 0.96 0.97 0.96 0.92 0.90 0.85 0.78 0.73 0.68 0.63 0.57 0.51 0.48 0.46 0.44 0.41 0.40 0.39 0.37 0.36 0.35 0.36 0.38 0.41", "LAK, whole hole": "0.00 0.00 0.00 0.00 0.00 0.01 0.04 0.11 0.26 0.45 0.66 0.84 0.94 0.98 0.94 0.87 0.81 0.78 0.75 0.72 0.69 0.65 0.62 0.57 0.52 0.49 0.46 0.43 0.40 0.37 0.36 0.35 0.34 0.33 0.33 0.32 0.30 0.30 0.30 0.32 0.35"}, "peaks_in_eV_(and_Mb)": {"r²SCAN, whole hole": "534.4 (1.01)", "r²SCAN, half a hole": "534.9 (1.00)", "LAK, whole hole": "534.5 (0.98)"}, "edge_eV": {"r²SCAN, whole hole": 532.04, "r²SCAN, half a hole": 531.95, "LAK, whole hole": 531.98}, "mean_energy_eV": {"r²SCAN, whole hole": 538.44, "r²SCAN, half a hole": 538.7, "LAK, whole hole": 538.4}}, "run_times": ["r²SCAN ground state, with core levels and field gradients, in VASP (168 atoms): 591 s on 16 vCPUs (Intel Xeon).", "r²SCAN single point with a core hole, and its absorption at that density, in VASP, 8 runs (168 atoms): 1,429 to 2,821 s each on 16 vCPUs (AMD EPYC, Intel Xeon).", "r²SCAN single point with half a core hole, and its absorption at that density, in VASP, 8 runs (168 atoms): 1,335 to 3,225 s each on 16 vCPUs (AMD EPYC, Intel Xeon).", "LAK single point with a core hole, and its absorption at that density, in VASP, 8 runs (168 atoms): 1,798 to 3,015 s each on 16 vCPUs (AMD EPYC, Intel Xeon).", "LAK ground state, with core levels and field gradients, in VASP (168 atoms): 959 s on 16 vCPUs (AMD EPYC)."]}